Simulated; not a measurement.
{"formula": "Eu2O2S", "space_group": "P-3m1", "property": "Bader charges", "method": {"name": "r²SCAN, with Bader's analysis of the density", "program": "our DFT code", "known_error": "In our tests on over 100 crystals, our DFT code's and VASP's mean charges of an element differed by 0.01 e in the median, and by about 0.3 e at most, in perchlorates, where our DFT code's match a calculation with all the electrons."}, "notes": ["A Bader charge is not an oxidation state: in a salt it's usually smaller, and in an alloy it also counts how the atoms share the space.", "Our own script averages the atoms' charges, and gives any maximum of the density on a bond between two like atoms of a non-metal or metalloid to those atoms.", "Electrons between the atoms, as in an electride, count as an atom's unless the density has a maximum there.", "The remaining notes are on the crystal's structure and ground state.", "r²SCAN can make the volume of a compound of divalent Eu 5% too small. It also binds trivalent Eu too weakly, by about 0.6 eV for each Eu atom beyond its usual error, in our test against measurement.", "r²SCAN can choose the wrong magnetic order in a metal."], "caution": "The crystal's structure or ground state is in some doubt; see the notes after the results.", "structure": {"cell": {"a": 3.886, "c": 6.721}, "sites": [["Eu", "2d", "1/3", "2/3", 0.2817], ["O", "2d", "1/3", "2/3", 0.6293], ["S", "1a", 0, 0, 0]], "relaxed_in": "r²SCAN", "starting_structure": "a calculated one from the Materials Project"}, "values": {"mean_charges_e": {"Eu": 1.96, "O": -1.33, "S": -1.27}, "mean_basin_volumes_Å3": {"Eu": 16.0, "O": 14.4, "S": 27.2}}, "ground_state": {"method": "r²SCAN", "program": "our DFT code", "energy_above_hull_meV_per_atom": 0, "magnetic_order": "ferromagnetic"}, "notes_on_the_results": {"notes": ["The remaining notes are on the crystal's structure and ground state.", "Its Eu has a moment of about 6 μB, which marks it as trivalent, or nearly so. The real trivalent ion has no moment in its ground state, since its orbital moment, which is left out here, cancels its spin. r²SCAN also puts its one empty majority-spin 4f level at or just above the Fermi level, which closes any real gap or makes it far too narrow.", "r²SCAN puts europium's filled 4f states too high, which often closes a gap, and then makes its magnetic order unreliable. In that functional the crystal's electrons nearly fill whole bands, so the real one may well be a semiconductor."]}, "run_times": {"this_property": ["Our DFT code, r²SCAN single point with Bader charges (5 atoms, 1,352 k-points, spin-polarised): 65 s on 4 vCPUs (AMD EPYC)."]}}